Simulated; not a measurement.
{"material": "amorphous SiO₂/largely crystalline HfO₂ with an oxide layer of 50% Sr and 50% V", "family": "dipole layers between amorphous silica and largely crystalline hafnia", "design": {"dopant": "V", "codopant": "Sr", "share": 50}, "added_cations_1e14_per_cm2": {"Sr": 3.63, "V": 3.63}, "method": "Learned potentials made this structure. NEP89 quenched the two films, and PET-MAD relaxed them, and then, with every mass set to 25 u, melted the middle of the stack at 5000 K, held it at 3200 K for 4.5 ps, cooled it to 1400 K in 9 ps and then to 100 K, and relaxed it. r²SCAN at 500 eV (PAW, Γ point, dipole correction) then relaxed it for up to 12 steps, towards 0.12 eV/Å. Atoms tagged 0 stayed where the potentials put them, and those tagged 2 moved as one body. The undoped stacks' and crystalline oxides' values were calculated beforehand in the DFT code, with the same PAW files. A threshold shift is the vacuum step of a blank, which is the same stack with a layer of HfO₂, less this stack's.", "check_against_measurements": "This method missed its check: for six elements, differences between mean shifts were 0.32 V off, where 0.25 was allowed and predicting no change gives 0.44. That supports a large change's direction, and not its size. The other quantities are unchecked. Measured with Sr alone, in other stacks: the most negative of five caps of unknown dose (Kirsch et al., Applied Physics Letters, 2008), whose shifts were 0.25 to 0.6 V in size (Sivasubramani et al., VLSI Symposium 2007). No measured shift was compared for V.", "limits": "There is no silicon channel, gate metal or fixed charge, and the layer was put at the interface by hand. The potentials have no explicit long-range electrostatics. PET-MAD's energies favour large dipoles more than r²SCAN's do, so it probably exaggerates differences between layers. The slab's free faces can set its gap. The melt's height is fixed by an assumed volume for each oxide, which the added thickness mostly repeats.", "note": "This is one small glass. Its step scatters from glass to glass by 0.6 to 1.2 V, depending on the layer, so only the mean of many is a prediction. A state's shares are as the DFT code divides it among the atoms, and another division would give other shares.", "zero_of_the_shifts": "The blank only adds HfO₂ to HfO₂, which should shift nothing, yet its vacuum step lies 0.26 ± 0.05 V from that of the stack with no layer, for an unknown cause. So the zero of these shifts is unsure by about that much, and those from the blank were mostly more negative than the measured ones.", "threshold_shift_of_all_cells_V": {"mean": -0.648, "standard_error": 0.08, "cells": 126, "mean_from_the_stack_with_no_layer": -0.387}, "r2SCAN": {"vacuum_step_hafnia_less_silica_eV": -1.123, "slab_gap_eV": 2.422, "highest_filled_state_shares": {"O": 0.95, "Si": 0.03, "Hf": 0.0, "Sr": 0.0, "V": 0.02}, "lowest_empty_state_shares": {"O": 0.28, "Si": 0.01, "Hf": 0.02, "Sr": 0.01, "V": 0.69}, "threshold_shift_V": 0.157, "largest_force_left_eV_per_angstrom": 0.89, "dopants": {"Sr": {"effective_coordination_number": 5.22, "oxygen_bond_angstrom": 2.537, "share_of_its_oxygens_on_Si": 0.26, "share_of_its_oxygens_on_Hf": 0.47}, "V": {"effective_coordination_number": 3.94, "oxygen_bond_angstrom": 1.725, "share_of_its_oxygens_on_Si": 0.41, "share_of_its_oxygens_on_Hf": 0.29}}, "Si_O_Si_bridges": 44, "oxygens_on_one_Si": 9, "O_O_bonds": 0}, "HSE06_on_that_structure": {"vacuum_step_hafnia_less_silica_eV": -1.281, "slab_gap_eV": 3.646}, "structure_from_the_learned_potentials": {"cell_angstrom": [10.5, 10.5, 29.0], "elements": "O Si Si Si O O O Si O O O O O O O Si O O Si Si O O Si O O Si O O Si O Si O Si O Si O O O Si O O O O O Si Si O O O Si O O O O Si O O Si O O O O O Si O Si O Si Si Si O O O O Hf O O O Hf Hf O Hf O Hf Hf O O Hf O O O O Hf O O O O Hf Hf O O O Hf O O Hf O O O O Hf O Hf Hf O O Hf Hf Hf O O O O O O O O O Hf O O Hf Hf Hf Hf O O O O Hf O O O O O O Sr Sr O O V Sr O O O O O O O V V Sr V O O O", "tags": "0001010110010101001110110111000101111000000100001001010101111010110001011212121111122222121211121222222211212221121212112122121111212212112221111111111111111111111111", "positions_angstrom": [[7.743, 0.365, 5.359], [9.655, 6.299, 7.977], [7.18, 1.645, 6.234], [9.61, 7.466, 10.681], [1.966, 5.513, 5.561], [2.567, 4.039, 9.395], [10.245, 7.582, 7.192], [1.656, 8.976, 9.976], [2.291, 1.721, 10.824], [6.762, 8.245, 5.164], [7.498, 1.3, 7.812], [0.765, 10.225, 10.483], [8.402, 5.485, 7.327], [4.45, 8.835, 14.43], [0.429, 5.288, 7.899], [8.865, 1.14, 13.406], [3.124, 0.401, 6.585], [3.268, 7.054, 7.323], [3.113, 7.278, 11.853], [2.377, 4.443, 10.96], [6.619, 8.163, 10.504], [9.973, 4.476, 5.607], [5.805, 6.828, 10.825], [4.705, 7.016, 12.033], [5.882, 6.712, 7.152], [8.217, 5.438, 12.307], [8.9, 8.804, 11.211], [7.186, 10.468, 9.942], [1.796, 0.036, 7.455], [5.55, 1.588, 6.034], [4.544, 6.226, 7.91], [0.601, 7.757, 10.134], [3.195, 3.532, 8.002], [8.998, 6.706, 9.381], [10.152, 3.134, 11.649], [10.135, 2.164, 12.96], [8.714, 3.941, 11.716], [1.057, 1.199, 8.35], [6.973, 10.341, 8.361], [4.412, 6.795, 5.025], [4.245, 4.676, 7.527], [9.366, 8.758, 5.173], [4.045, 2.17, 8.11], [6.86, 5.677, 11.4], [7.913, 9.271, 5.753], [8.308, 4.665, 5.93], [7.144, 5.593, 5.126], [2.264, 9.379, 8.5], [0.867, 4.123, 11.488], [2.872, 6.86, 5.745], [5.365, 10.351, 8.003], [4.942, 6.357, 9.494], [7.734, 9.245, 7.402], [2.919, 8.544, 10.865], [6.051, 6.814, 5.54], [10.143, 2.152, 10.34], [7.751, 3.126, 5.904], [7.414, 9.49, 11.314], [2.41, 7.579, 13.318], [3.531, 3.771, 11.806], [10.462, 6.608, 15.725], [1.903, 3.441, 6.989], [9.444, 6.423, 11.91], [0.908, 4.65, 6.466], [2.43, 6.039, 11.127], [5.008, 9.982, 13.324], [0.64, 10.018, 6.484], [0.274, 8.526, 5.993], [4.538, 0.976, 7.152], [0.99, 1.252, 9.999], [1.712, 7.989, 5.355], [2.917, 2.121, 13.742], [6.318, 9.44, 12.559], [2.215, 5.803, 22.154], [7.399, 3.97, 18.606], [10.188, 2.308, 21.947], [0.818, 8.929, 18.049], [2.216, 9.304, 22.157], [4.742, 2.18, 19.908], [4.782, 5.815, 19.807], [0.844, 5.806, 18.308], [9.936, 5.809, 19.822], [1.804, 9.701, 15.114], [3.682, 9.302, 23.554], [6.346, 0.559, 22.452], [7.461, 2.31, 22.155], [4.933, 5.808, 21.97], [6.346, 7.557, 22.453], [8.515, 2.049, 18.709], [4.976, 0.556, 23.927], [6.058, 7.506, 20.302], [7.792, 4.059, 23.971], [10.214, 9.192, 19.72], [5.32, 3.014, 15.406], [0.892, 4.113, 20.29], [7.458, 9.309, 22.157], [10.114, 4.075, 15.628], [3.681, 2.302, 23.554], [8.938, 2.308, 23.535], [10.231, 7.558, 23.902], [7.79, 0.56, 23.97], [10.187, 5.807, 21.947], [3.68, 5.802, 23.552], [4.933, 9.308, 21.971], [7.346, 4.206, 16.594], [2.094, 7.41, 18.311], [2.533, 7.552, 23.971], [8.663, 9.653, 18.429], [2.534, 4.053, 23.97], [4.977, 7.554, 23.928], [1.102, 0.553, 22.435], [6.086, 5.859, 18.302], [8.564, 5.579, 15.859], [1.102, 4.052, 22.432], [6.254, 0.536, 20.307], [2.533, 0.552, 23.975], [2.029, 4.136, 18.479], [8.938, 5.806, 23.535], [10.194, 2.399, 19.769], [7.712, 2.218, 13.956], [10.232, 4.054, 23.903], [8.848, 7.572, 19.9], [10.229, 0.557, 23.903], [4.977, 4.056, 23.928], [8.651, 5.71, 18.195], [4.934, 2.309, 21.971], [6.077, 4.15, 20.296], [5.946, 2.372, 18.366], [4.822, 9.366, 19.879], [3.562, 7.841, 19.605], [2.216, 2.301, 22.157], [7.388, 7.534, 18.449], [1.101, 7.554, 22.433], [8.937, 9.307, 23.535], [7.172, 0.574, 18.334], [7.46, 5.808, 22.156], [7.804, 7.414, 16.47], [8.882, 4.079, 20.062], [7.792, 7.557, 23.969], [6.346, 4.058, 22.453], [10.187, 9.307, 21.947], [0.912, 7.519, 20.26], [0.406, 0.534, 20.265], [3.733, 0.51, 19.575], [3.444, 5.746, 18.263], [9.534, 0.294, 14.569], [1.019, 1.852, 15.17], [7.035, 2.346, 10.741], [5.511, 0.564, 14.431], [8.002, 5.503, 13.903], [0.964, 5.146, 15.491], [4.662, 5.22, 16.114], [6.048, 9.236, 18.284], [7.148, 0.984, 16.418], [2.788, 7.427, 16.251], [8.171, 0.499, 12.089], [0.899, 2.524, 18.182], [3.565, 3.766, 19.733], [1.541, 5.056, 14.014], [6.413, 1.841, 15.094], [2.806, 8.435, 14.81], [9.773, 8.97, 16.04], [3.55, 1.938, 12.232], [3.771, 10.488, 12.472], [2.276, 4.28, 16.428], [5.23, 2.014, 12.111]]}, "structure_after_r2SCAN": {"cell_angstrom": [10.5, 10.5, 29.0], "elements": "O Si Si Si O O O Si O O O O O O O Si O O Si Si O O Si O O Si O O Si O Si O Si O Si O O O Si O O O O O Si Si O O O Si O O O O Si O O Si O O O O O Si O Si O Si Si Si O O O O Hf O O O Hf Hf O Hf O Hf Hf O O Hf O O O O Hf O O O O Hf Hf O O O Hf O O Hf O O O O Hf O Hf Hf O O Hf Hf Hf O O O O O O O O O Hf O O Hf Hf Hf Hf O O O O Hf O O O O O O Sr Sr O O V Sr O O O O O O O V V Sr V O O O", "tags": "0001010110010101001110110111000101111000000100001001010101111010110001011212121111122222121211121222222211212221121212112122121111212212112221111111111111111111111111", "positions_angstrom": [[7.743, 0.365, 5.359], [9.655, 6.299, 7.977], [7.18, 1.645, 6.234], [9.68, 7.428, 10.702], [1.966, 5.513, 5.561], [2.564, 4.037, 9.392], [10.245, 7.582, 7.192], [1.717, 8.97, 9.989], [2.414, 1.693, 10.767], [6.762, 8.245, 5.164], [7.498, 1.3, 7.812], [0.852, 10.23, 10.523], [8.402, 5.485, 7.327], [4.685, 8.924, 14.457], [0.429, 5.288, 7.899], [9.062, 1.007, 13.257], [3.124, 0.401, 6.585], [3.268, 7.054, 7.323], [3.229, 7.298, 11.771], [2.484, 4.443, 10.963], [6.682, 8.126, 10.495], [9.973, 4.476, 5.607], [5.882, 6.782, 10.783], [4.802, 6.963, 12.009], [5.882, 6.712, 7.152], [8.267, 5.334, 12.225], [8.957, 8.741, 11.239], [7.216, 10.414, 9.919], [1.796, 0.036, 7.455], [5.55, 1.588, 6.034], [4.544, 6.226, 7.91], [0.675, 7.745, 10.191], [3.195, 3.532, 8.002], [9.043, 6.712, 9.392], [10.284, 3.104, 11.619], [10.32, 2.013, 12.808], [8.834, 3.882, 11.634], [1.057, 1.199, 8.35], [6.973, 10.341, 8.361], [4.412, 6.795, 5.025], [4.245, 4.676, 7.527], [9.366, 8.758, 5.173], [4.045, 2.17, 8.11], [6.929, 5.598, 11.304], [7.913, 9.271, 5.753], [8.308, 4.665, 5.93], [7.144, 5.593, 5.126], [2.264, 9.379, 8.5], [1.012, 4.09, 11.583], [2.872, 6.86, 5.745], [5.365, 10.351, 8.003], [4.981, 6.324, 9.481], [7.734, 9.245, 7.402], [3.068, 8.534, 10.746], [6.051, 6.814, 5.54], [10.271, 2.201, 10.264], [7.751, 3.126, 5.904], [7.491, 9.467, 11.296], [2.549, 7.746, 13.203], [3.709, 3.78, 11.71], [10.712, 6.263, 15.576], [1.903, 3.441, 6.989], [9.487, 6.353, 11.907], [0.908, 4.65, 6.466], [2.504, 6.044, 11.108], [5.177, 10.071, 13.33], [0.64, 10.018, 6.484], [0.274, 8.526, 5.993], [4.538, 0.976, 7.152], [1.078, 1.244, 9.99], [1.712, 7.989, 5.355], [3.152, 2.197, 13.666], [6.433, 9.428, 12.558], [2.527, 5.323, 21.78], [7.737, 3.465, 18.276], [10.5, 1.828, 21.573], [1.061, 8.451, 17.715], [2.528, 8.824, 21.783], [5.056, 1.7, 19.537], [5.105, 5.31, 19.376], [1.138, 5.362, 17.984], [10.239, 5.35, 19.474], [2.013, 9.631, 15.159], [3.993, 8.822, 23.18], [6.658, 0.079, 22.078], [7.773, 1.83, 21.781], [5.245, 5.328, 21.596], [6.658, 7.077, 22.079], [8.828, 1.467, 18.495], [5.288, 0.076, 23.553], [6.368, 7.015, 19.922], [8.104, 3.579, 23.597], [10.5, 8.723, 19.371], [5.73, 3.024, 15.506], [1.235, 3.634, 19.917], [7.77, 8.829, 21.783], [10.421, 3.875, 14.723], [3.993, 1.822, 23.18], [9.25, 1.828, 23.161], [10.542, 7.078, 23.528], [8.102, 0.08, 23.596], [10.499, 5.327, 21.573], [3.992, 5.322, 23.178], [5.245, 8.828, 21.597], [8.092, 3.427, 16.308], [2.377, 6.973, 18.024], [2.845, 7.072, 23.596], [8.927, 9.128, 18.1], [2.845, 3.573, 23.596], [5.289, 7.074, 23.553], [1.414, 0.073, 22.061], [6.435, 5.323, 17.918], [8.861, 5.152, 15.623], [1.413, 3.572, 22.058], [6.535, 0.052, 19.952], [2.845, 0.072, 23.601], [2.326, 3.705, 18.115], [9.25, 5.326, 23.161], [10.535, 1.902, 19.404], [7.949, 2.115, 13.827], [10.544, 3.574, 23.529], [9.155, 7.09, 19.586], [10.541, 0.077, 23.529], [5.289, 3.576, 23.554], [8.948, 5.266, 17.85], [5.246, 1.829, 21.597], [6.391, 3.654, 19.949], [6.286, 1.879, 18.016], [5.109, 8.892, 19.51], [3.873, 7.342, 19.291], [2.528, 1.821, 21.782], [7.686, 7.079, 18.132], [1.413, 7.074, 22.058], [9.249, 8.827, 23.161], [7.465, 0.071, 17.991], [7.772, 5.328, 21.781], [8.092, 6.992, 16.166], [9.223, 3.594, 19.684], [8.103, 7.077, 23.595], [6.658, 3.578, 22.079], [10.498, 8.827, 21.573], [1.222, 7.062, 19.915], [0.766, 0.055, 19.897], [4.037, 0.04, 19.19], [3.723, 5.308, 17.821], [9.754, 0.086, 14.341], [1.241, 1.58, 15.049], [7.207, 2.32, 10.574], [5.678, 0.746, 14.32], [7.968, 5.284, 13.792], [1.237, 4.913, 15.067], [4.502, 5.008, 15.31], [6.324, 8.76, 17.927], [7.517, 0.547, 16.11], [3.072, 7.252, 16.017], [8.289, 0.455, 11.955], [1.168, 2.101, 17.76], [3.91, 3.306, 19.299], [2.246, 5.291, 13.846], [6.794, 1.819, 15.114], [3.048, 8.434, 14.738], [9.935, 8.672, 15.724], [3.705, 1.919, 12.129], [3.882, 10.486, 12.506], [2.335, 3.901, 16.037], [5.367, 1.94, 11.865]]}, "run_times": ["melt and quench of 2 cells with the learned potential PET-MAD, 64 runs (166 atoms): 2,007 to 5,670 s each on 4 vCPUs (AMD EPYC, Intel Xeon).", "r²SCAN relaxation, 128 runs (166 atoms): 115 to 1,144 s each on 16 vCPUs (AMD EPYC, Intel Xeon).", "HSE06 single point, 4 runs (166 atoms): 723 to 1,045 s each on 16 vCPUs (AMD EPYC, Intel Xeon)."]}